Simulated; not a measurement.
{"property": "core-level binding energies and their shifts (XPS)", "surface": "bare Si(100), with buckled dimers (p(2×2))", "species": "SiH2 (silylene), adsorbed whole. Its Si is bonded to 2 Si of the surface.", "structure_from": "r²SCAN+rVV10 in our DFT code relaxed it, after a search with a learned potential. It's the lowest structure found in which the adsorbate stays whole, and its reactions, which may lead lower, weren't searched for. In that functional it lies at -3.75 eV from the clean slab and the free adsorbate.", "series": ["Core levels after adsorption of SiHx on bare Si(100), with buckled dimers (p(2×2)), changing the number of H", "Core levels after adsorption of SiH2 on Si(100), changing how the surface is ended"], "slab": "The slab was cut from the bulk crystal, with 7 atomic layers and an H-capped back. The lowest 2 layers and their H are held. Here its cell has 57 Si and 18 H in all, on 1.18 nm², which makes 0.85 of the added species per nm². The p(2×2) buckling stands in for the real face's closely related c(4×2).", "definition": "A binding energy is the energy that takes one electron out of that atom's core shell, with the other electrons relaxed and the nuclei held, as in the main line of an X-ray photoelectron spectrum (XPS). It counts from the clean face's vacuum level, with the substrate's own lines held where they are on the clean face, as spectra are aligned in practice. A measured spectrum counts from the sample's Fermi level, and so lies several eV lower, so it's the distances between the lines here, the substrate's included, that compare with one. A shift is this line less the other, so that a positive one is a higher binding energy. Its initial-state part is the change in the depth of the shell's Kohn–Sham level without a hole, and its final-state part is the rest, which is negative where the hole is better screened. Satellites, multiplets and vibrations are left out.", "method": "Plane-wave PAW DFT in VASP 6.6.1, in r²SCAN, HSE06 and PBEsol, all on that one structure, with a cutoff of 450 eV, real-space projectors, Gaussian smearing of 0.05 eV, a shifted 2×2 mesh, and the Coulomb kernel cut off across the vacuum. The PAW files are Si_GW and H. Each energy is the difference of two self-consistent total energies, with and without the hole (ΔSCF). The hole is spherical and has no spin, and the rest of the core is frozen. The runs have no spin. The electron leaves the slab. Our own classical correction turns the thin slab, with a hole in every cell, into a thick solid with one hole. It treats the hole as a charge in a layered dielectric (after Komsa and Pasquarello, Phys. Rev. Lett. 110, 095505, 2013), whose permittivity is the slab's own answer to a field in r²SCAN. With a hole the bands' fillings are held, with few or no empty bands, so VASP's warnings of too few bands and of their order are expected. The energy is minimised until a step gains under 3 meV, or for at most 16 steps (twice, if those still gain over 30), in PBEsol from the ground state's orbitals, and then in each other functional from the last one's. That aims at the state which grows out of the ground state, though where the hole pulls an empty level down, electrons can drift into it. HSE06 took one point of that mesh, plus r²SCAN's change from there to the whole mesh. Charges are Bader's, from critic2, and count the hole's own. They're only a rough guide to a shift, since a hole makes its atom's basin swell, and the border between two atoms of one element moves easily. So a species' gain of Bader electrons overstates what the hole draws from the slab, most of all where its atom is bonded to the surface. A bond here is a distance within about 0.4 Å of the sum of two covalent radii.", "scale": "The calculation gives only differences, so each functional is made to match one measured line of each element, which no shift depends on: Si 2p3/2 at 107.1 eV in SiH4 gas (our estimate from the 107.3 eV that Ozaki et al., 2016 give for Si 2p, which we take for the doublet's centre).", "known_errors": "Our lab check was on bare and ended faces of Si, Ge, diamond and SiC, small organic molecules on Si and Ge, and bare III–V faces. r²SCAN missed 31 measured shifts between two lines of one element in one sample by 0.12 eV on average, or 25% of their mean size (HSE06 by 0.12 eV and PBEsol by 0.14 eV), and by 0.6 at most, and had the right sign in 24 of the 25 of 0.2 eV or more. It missed 6 distances between lines of unlike elements by 0.17 eV on average, or 0.06% (HSE06 by 0.16 eV and PBEsol by 0.24 eV), and by 0.3 at most. In a change of those from one species or surface to another it missed by 0.23 eV, or 25% of the changes' mean size. That met our own marks. It had no case like this one, with such a species on this sort of substrate, so these values' errors may be larger. On the molecules by which we chose the PAW files, r²SCAN's shifts differed on average from those of all-electron PySCF, whose whole core relaxes, by 0.18 eV for Si (7%; 6 molecules; 0.11 eV in the final-state part alone). In tests on a few insulators and semiconductors, a line moved by 0.03 eV on average and 0.16 at most with the holes twice as far apart, at the same coverage (21 holes, in PBEsol); by 0.03 eV on average and 0.10 at most with a thicker slab (9 holes, in PBEsol); by 0.01 eV on average and 0.08 at most with a finer k-mesh (15 holes, in PBEsol); by 0.03 eV on average and 0.13 at most with a cutoff of 600 eV and exact projectors (9 holes, in r²SCAN). No shift of a surface species from a free molecule was checked against measurements, and such a one also has the error of the face's vacuum level. The lines are for this coverage, and include the field of the species in the other cells. In three PBEsol tests outside metals, a quarter of the coverage moved a line by 0.14 to 0.37 eV, or 14 to 27% of the species' change to the vacuum level. A line also depends on its structure: bonds 0.02 Å shorter moved one molecule's Hf 4f by 0.22 eV.", "substrate": {"about": "Its own lines are of a hole on one atom near the clean slab's middle, which is only 4 Å under its outermost atoms, moved by their initial-state shifts to the mean of that element's atoms there.", "binding_energy_eV": {"Si 2p3/2": {"r²SCAN": 104.24, "HSE06": 104.29, "PBEsol": 104.34}}, "standard_deviation_of_those_atoms'_levels_in_r²SCAN_eV": {"Si": 0.17}, "electronic_permittivity_in_the_slab's_middle_in_r²SCAN": 12.9, "change_of_the_vacuum_level_from_the_clean_face's_in_r²SCAN_eV": -0.24}, "lines": [{"line": "Si 2p3/2", "atom": "Si1", "which_is": "Si in SiH2, bonded to 2 H, and to 2 Si of the surface", "atoms_like_it_with_itself": 1, "bond_lengths_ang": {"H": [1.48, 1.48], "surface Si": [2.32, 2.32]}, "height_over_the_clean_face's_outermost_heavy_atom_ang": 1.6, "binding_energy_eV": {"r²SCAN": 104.78, "HSE06": 104.8, "PBEsol": 104.78}, "shifts": [{"from": "the substrate's own line", "eV": {"r²SCAN": 0.54, "HSE06": 0.51, "PBEsol": 0.44}, "initial-state_part_in_r²SCAN_eV": 0.11, "final-state_part_in_r²SCAN_eV": 0.43}, {"from": "free SiH2's Si bonded to 2 H", "eV": {"r²SCAN": -3.5, "HSE06": -3.51, "PBEsol": -3.64}, "initial-state_part_in_r²SCAN_eV": 0.16, "final-state_part_in_r²SCAN_eV": -3.66}], "in_r²SCAN": {"bader_charge_without_and_with_the_hole_e": [1.34, 0.07], "species'_gain_of_bader_electrons_with_the_hole": 1.5, "correction_for_the_hole's_images_already_included_eV": 2.48}}, {"line": "Si 2p3/2", "atom": "Si2", "which_is": "surface Si bonded to 3 Si, and to Si of the species", "atoms_like_it_with_itself": 2, "bond_lengths_ang": {"Si": [2.35, 2.35, 2.43], "species Si": [2.32]}, "height_over_the_clean_face's_outermost_heavy_atom_ang": -0.4, "binding_energy_eV": {"r²SCAN": 103.96, "HSE06": 104.0, "PBEsol": 104.1}, "shifts": [{"from": "the substrate's own line", "eV": {"r²SCAN": -0.28, "HSE06": -0.29, "PBEsol": -0.25}, "initial-state_part_in_r²SCAN_eV": -0.28, "final-state_part_in_r²SCAN_eV": 0.0}], "in_r²SCAN": {"bader_charge_without_and_with_the_hole_e": [-0.1, -1.41], "range_of_the_like_atoms'_initial-state_shifts_from_this_one_eV": [0.0, 0.19], "correction_for_the_hole's_images_already_included_eV": 2.33}}], "agreement_of_the_functionals": {"shifts_whose_sign_they_agree_on": 3, "shifts_whose_sign_they_disagree_on": 0, "their_mean_span": "0.09 eV, or 6% of the shifts' mean size"}, "clean_face's_top_atoms'_binding_energies_in_r²SCAN_eV": ["Si bonded to 3 Si, 0.0 Å deep: 103.74", "Si bonded to 4 Si, 1.5 Å deep: 104.27", "Si bonded to 3 Si, 0.7 Å deep: 104.46"], "structure": {"about": "In Å, with z along the outward normal. The atoms with lines are numbered, and the rest of the species and the slab's nearest atoms follow.", "cell_ang": [[10.872, 0.0, 0.0], [0.0, 10.872, 0.0], [0.0, 0.0, 22.0]], "atoms": ["Si1 0.00 0.00 0.00", "Si2 0.85 -0.84 -1.99", "H -0.89 -0.86 0.82", "H 0.85 0.89 0.83", "Si -0.87 0.88 -1.96", "Si -0.21 -2.64 -3.08", "Si 2.65 0.22 -3.08", "Si -1.40 -1.32 -4.61", "Si 1.33 1.41 -4.61"]}, "run_times": ["the ground state of a slab in VASP, in PBEsol and then r²SCAN, with its answer to a field (75 atoms): 524 s on 16 vCPUs (AMD EPYC).", "the ground state of a slab in VASP, in PBEsol and then r²SCAN and then HSE06 (75 atoms): 456 s on 16 vCPUs (AMD EPYC).", "a core hole of a slab in VASP, in PBEsol and then r²SCAN, 2 runs (75 atoms): 198 to 232 s each on 16 vCPUs (AMD EPYC, Intel Xeon).", "a core hole of a slab in VASP, in PBEsol and then r²SCAN and then HSE06, 2 runs (75 atoms): 325 to 448 s each on 16 vCPUs (AMD EPYC)."]}